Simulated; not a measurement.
{"formula": "PdPtF6", "space_group": "R-3", "property": "relaxed structure and formation energy", "method": {"name": "r²SCAN", "program": "our DFT code", "known_error": "On oxides and halides in our tests, it missed measured formation enthalpies by 0.07 eV per atom and volumes by 1% on average. Its competing phases and elements may have used one too. Put on one zero, their energies agreed within 0.13 meV per atom in nine of ten, but about one magnetic run in fifty ended in another state."}, "notes": ["A learned potential took the relaxation's first steps, and DFT finished it. No distortion of lower symmetry was looked for, except any that an order of spins or orbitals brings, so the crystal may be unstable against one.", "The values with spin–orbit coupling rest on a further run, with no atom moved and the spins started along c. All the others leave it out. In our tests on six compounds, our DFT code and VASP differed by 0.01 eV per atom on average in the coupling's effect on the formation energy.", "The hull is built from a list of measured and predicted phases of these elements, in the same method. Most of those were relaxed by a learned potential and then loosely by DFT, which in a few left the potential's cell as it was.", "In our tests the cohesive energies of 22 transition metals missed by 0.4 eV per atom on average, and a compound carries its elements' errors in proportion.", "The formation energy is relative to fcc Pd (ferromagnetic in r²SCAN, unlike the real metal; the moments lower that metal by about 10 meV per Pd atom), fcc Pt and F₂ molecules.", "Our list of phases has no other structure of this formula, so none was compared.", "With spin–orbit coupling a gap in r²SCAN is usually too narrow, so it needn't be nearer the real one than the gap without.", "r²SCAN can choose the wrong magnetic order, or give one to a crystal that really has none."], "caution": "Some of these results are doubtful; see the notes after them.", "values": {"formation_energy_eV_per_atom": -1.524, "energy_above_hull_meV_per_atom": 0, "cohesive_energy_eV_per_atom": 3.41, "band_gap_eV": 1.54, "gap_is_direct": false, "least_direct_gap_eV": 1.85, "density_g_per_cm3": 6.58, "volume_Å3_per_atom": 13.1, "magnetic_order": "ferromagnetic", "kind_of_order_is_decided_in_this_method": true, "net_moment_μB_per_formula_unit": 2.0, "formation_energy_with_spin_orbit_eV_per_atom": -1.542, "band_gap_with_spin_orbit_eV": 1.41, "dimensions_of_bonding": 3, "is_polar": false, "nearest_neighbours_Å": {"Pt–F": 1.95, "Pd–F": 2.16}, "neighbours": {"Pd": "6 F at 2.16 Å [PdF₆ octahedron]", "Pt": "6 F at 1.95 Å [PtF₆ octahedron]", "F": "1 Pt at 1.95 Å and 1 Pd at 2.16 Å (Pt–F–Pd 132°)"}, "shortest_distances_of_other_pairs_Å": {"Pd–Pt": 3.76}, "lowest_mixture_of_other_formulas": [{"formula": "PtF4", "space_group": "Fdd2", "share_of_atoms": 0.625, "formation_energy_eV_per_atom": -1.44, "structure_is_from": "the Materials Project"}, {"formula": "PdF2", "space_group": "Pa-3", "share_of_atoms": 0.375, "formation_energy_eV_per_atom": -1.412, "structure_is_from": "the Materials Project"}], "energy_above_that_mixture_meV_per_atom": -94}, "measured": ["Measured at an unlisted temperature: a = 5.038 Å and c = 14.316 Å (Müller, Zeitschrift für anorganische und allgemeine Chemie 556, 79, 1988; COD 1538920). The relaxed volume is 0.1% smaller. In the measured cell, the relaxed fractional coordinates put every atom within 0.04 Å of its measured place.", "Measured: saturation moment per atom 0.212 μB (LiSbF6 type, 4.2 K, magnetization vs 1/H).", "Measured: volume 13.11 Å³/atom (diffraction)."], "structure": {"cell": {"a": 5.04, "c": 14.29}, "sites": [["Pd", "3a", 0, 0, 0], ["Pt", "3b", 0, 0, 0.5], ["F", "18f", 0.0099, 0.319, 0.4206]], "relaxed_in": "r²SCAN", "before_relaxation": {"source": "a measured one from the Crystallography Open Database", "space_group": "R-3", "cell": {"a": 5.038, "c": 14.316}, "sites": [["Pd", "3a", 0, 0, 0], ["Pt", "3b", 0, 0, 0.5], ["F", "18f", 0.0077, 0.3121, 0.4213]]}}, "notes_on_the_results": {"notes": ["Through its 6 F, Pd shares corners with 6 Pt. Through its 6 F, Pt shares corners with 6 Pd.", "The PdF₂ in the mixture lies 2 meV per atom below its usual form, which is in space group P4_2/mnm (COD 2310524).", "The band gap runs from the top of the valence bands at Γ in the majority spin to the bottom of the conduction bands at the zone-boundary point k = (0, 0.5, 1) in the other. The least direct gap within one spin lies at the zone-boundary point k = (0, 0.5, 1). Here k is in the reciprocal axes of the conventional cell.", "Without a U, the gap in r²SCAN of a compound with moments on an open d shell can be several times too narrow."]}, "run_times": {"relaxation_and_ground_state": ["Our DFT code, r²SCAN single point, 8 runs: from 6 s (8 atoms, 98 k-points, light settings) to 17 s (8 atoms, 432 k-points, spin-polarised) on 4 vCPUs (AMD EPYC), summing to 71 s.", "Our DFT code, r²SCAN single point, 4 runs (spin-polarised): from 7 s (16 atoms, 64 k-points, light settings) to 17 s (16 atoms, 216 k-points) on 16 vCPUs (AMD EPYC), summing to 48 s.", "Our DFT code, r²SCAN relaxation (8 atoms, 98 k-points, spin-polarised, 7 steps): 16 s on 4 vCPUs (AMD EPYC).", "Our DFT code, r²SCAN single point with band energies (8 atoms, 432 k-points, bands at 91 k-points, spin-polarised): 9 s on 16 vCPUs (AMD EPYC).", "Our DFT code, r²SCAN single point with band energies, 2 runs (8 atoms, spin-polarised): 7 s (4×4×4 k-mesh, bands at 13 k-points) and 18 s (432 k-points, bands at 10 k-points) on 4 vCPUs (AMD EPYC).", "Our DFT code, r²SCAN+SOC single point with band energies (8 atoms, 4×4×4 k-mesh, bands at 13 k-points): 31 s on 4 vCPUs (AMD EPYC).", "Our DFT code, r²SCAN+SOC single point with band energies (8 atoms, 4×4×4 k-mesh, with a search for the band edges over many further k-points): 33 s on 16 vCPUs (AMD EPYC).", "Together these used 34 vCPU-minutes."]}}